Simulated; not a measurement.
{"formula": "K3VO(CO3)(O2)2", "space_group": "Cm", "property": "band gap", "method": {"name": "HSE06, without phonons or spin–orbit coupling, but for the values that name the coupling", "program": "dft"}, "notes": ["Coordinates of k are in the reciprocal axes of the conventional cell."], "structure": {"cell": {"a": 8.876, "b": 9.232, "c": 5.583, "beta": 122.79}, "sites": [["K", "2a", 0, 0, 0], ["K", "4b", 0.0341, 0.2831, 0.5446], ["V", "2a", 0.4019, 0, 0.9065], ["C", "2a", 0.7416, 0, 0.2595], ["O", "2a", 0.2971, 0, 0.5618], ["O", "2a", 0.6432, 0, 0.3637], ["O", "2a", 0.6518, 0, 0.9786], ["O", "2a", 0.9099, 0, 0.4076], ["O", "4b", 0.2888, 0.1395, -0.0028], ["O", "4b", 0.4258, 0.2073, 0.9705]], "relaxed_in": "r²SCAN", "starting_structure": "a measured one from the Crystallography Open Database"}, "values": {"band_gap_eV": 4.18, "gap_type": "indirect", "valence_top_at": "zone-boundary point k = (0, 1, 0)", "conduction_bottom_at": "zone-boundary point k = (1, 0, −0.5)", "least_direct_gap_eV": 4.25, "least_direct_gap_at": "zone-boundary point k = (1, 0, −0.5)", "band_gap_with_spin_orbit_eV": 4.18}, "ground_state": {"method": "r²SCAN", "program": "dft", "energy_above_hull_meV_per_atom": 56, "band_gap_eV": 2.7, "magnetic_order": "none"}, "notes_on_the_results": {"notes": ["Spin–orbit coupling doesn't change the gap in r²SCAN on this structure, and so is taken not to change HSE06's."], "on_the_method": {"known_error": "In our tests on 35 oxides of early transition metals to which it gave over 4 eV, HSE06's gap was always wider than the measured one, mostly an edge of absorption, by 1.0 eV on average."}}, "run_times": {"this_property": ["HSE06 single point with band energies (13 atoms, 48 k-points, bands at 3 k-points): 28 s on 16 vCPUs (AMD EPYC).", "r²SCAN+SOC single point with band energies (13 atoms, 48 k-points, with a search for the band edges over many further k-points): 31 s on 16 vCPUs (AMD EPYC).", "Together these used 16 vCPU-minutes.", "Of these, the runs added for a study of the band edges with spin–orbit coupling (methods run: r²SCAN+SOC) used 8.3 vCPU-minutes.", "A calculation may also rest on runs that weren't added for it."]}}